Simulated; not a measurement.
{"formula": "LaMoN3", "space_group": "C2/c", "property": "band gap", "method": {"name": "HSE06, without phonons or spin–orbit coupling, but for the values that name the coupling", "program": "dft", "known_error": "In our tests on 150 semiconductors to which it gave 1 to 4 eV, HSE06 missed the measured gap by 0.3 eV on average, and was up to about 1 eV too narrow in ionic ones."}, "notes": ["HSE06's band edges were sought on its k-mesh, at points where the ground state's bands lie at or near their edges, and where its own levels pointed to a narrower gap. So a place that symmetry doesn't fix is usually taken from those bands, and is only rough.", "Coordinates of k are in the reciprocal axes of the conventional cell."], "structure": {"cell": {"a": 10.797, "b": 10.099, "c": 6.294, "beta": 107.72}, "sites": [["La", "4e", 0, 0.0927, 0.25], ["La", "4e", 0, 0.6833, 0.25], ["Mo", "8f", 0.2093, 0.4102, 0.2539], ["N", "8f", 0.1149, 0.112, 0.6545], ["N", "8f", 0.1333, 0.2594, 0.1453], ["N", "8f", 0.1506, 0.4778, 0.4986]], "relaxed_in": "r²SCAN", "starting_structure": "a calculated one from the Materials Project"}, "values": {"band_gap_eV": 3.09, "gap_type": "indirect, but nearly direct", "valence_top_at": "near k = (0.44, 0.31, 0.12)", "conduction_bottom_at": "near k = (0.86, 0, −0.14)", "least_direct_gap_eV": 3.12, "least_direct_gap_at": "near k = (0.86, 0, −0.14)", "band_gap_with_spin_orbit_eV": 3.09}, "ground_state": {"method": "r²SCAN", "program": "dft", "energy_above_hull_meV_per_atom": 0, "band_gap_eV": 2.41, "magnetic_order": "none"}, "notes_on_the_results": {"notes": ["Spin–orbit coupling doesn't change the gap in r²SCAN on this structure, and so is taken not to change HSE06's."]}, "run_times": {"this_property": ["HSE06 single point with band energies (20 atoms, 36 k-points, bands at 10 k-points): 53 s on 16 vCPUs (AMD EPYC).", "r²SCAN+SOC single point with band energies (20 atoms, 36 k-points, with a search for the band edges over many further k-points): 21 s on 16 vCPUs (AMD EPYC).", "Together these used 20 vCPU-minutes.", "Of these, the runs added for a study of the band edges with spin–orbit coupling (methods run: r²SCAN+SOC) used 5.6 vCPU-minutes.", "A calculation may also rest on runs that weren't added for it."]}}